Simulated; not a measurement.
{"formula": "Nb12WO33", "space_group": "C2", "property": "Seebeck coefficient against doping and temperature", "of": {"carriers": "holes"}, "method": {"name": "Boltzmann equation at a constant relaxation time, on r²SCAN's bands with spin–orbit coupling", "program": "The DFT code and BoltzTraP2 26.3.1", "known_error": "In our only tests with gaps over 1 eV in r²SCAN, on three oxides and TiCoSb, whose gaps reach 2.2 eV, it fell short of all 14 measured coefficients, typically by a third. Our checks add no k-points between the lines that a note describes, so a value can occasionally be off by several times what they show, above all where many bands cross near an edge, as in a supercell."}, "notes": ["Each mass is that of one parabolic band with as many holes and the same conductivity or Seebeck coefficient.", "The values without an axis are for grains of all orientations side by side. In so low a symmetry the axes are the conductivity's principal ones, which are found anew at each doping and temperature.", "While one sign of carrier conducts, the coefficient depends on how the relaxation time changes with energy, and not on its length. The second set of values has scattering in proportion to the density of states, which in doped crystals missed measurements by more, nearly always falling short, and sometimes had the wrong sign.", "Doping only moves the Fermi level in the static crystal's bands, which is crude at 10²¹ per cm³. Phonon drag and polarons are left out, and whether the crystal can be so doped or so heated isn't calculated.", "The remaining notes are on the crystal's structure and ground state.", "The gap in r²SCAN is typically 20 to 30% too narrow, by our tests."], "caution": "Some of these results are doubtful; see the notes after them.", "structure": {"cell": {"a": 22.432, "b": 3.822, "c": 17.837, "beta": 123.4}, "sites": [["Nb", "4c", 0.035, 0.0085, 0.2867], ["Nb", "4c", 0.0828, -0.0323, 0.619], ["Nb", "4c", 0.1311, 0.5122, 0.2324], ["Nb", "4c", 0.1333, 0.9962, 0.9543], ["Nb", "4c", 0.2011, 0.0061, 0.5262], ["Nb", "4c", 0.248, 0.5003, 0.1375], ["W", "2a", 0, 0.2537, 0], ["O", "2b", 0, -0.0071, 0.5], ["O", "4c", 0.0241, 0.0035, 0.6735], ["O", "4c", 0.0338, 0.5079, 0.0986], ["O", "4c", 0.0496, 0.0037, 0.8442], ["O", "4c", 0.0496, 0.5077, 0.2708], ["O", "4c", 0.072, 1.0018, 0.0137], ["O", "4c", 0.0903, 0.494, 0.6313], ["O", "4c", 0.1055, 0.0087, 0.2316], ["O", "4c", 0.1223, 0.007, 0.4038], ["O", "4c", 0.1479, 0.0019, 0.5749], ["O", "4c", 0.1494, 0.5006, 0.9908], ["O", "4c", 0.1748, -0.0022, 0.7504], ["O", "4c", 0.1793, 0.5054, 0.1763], ["O", "4c", 0.1969, 0.0029, 0.9189], ["O", "4c", 0.2067, 0.5074, 0.349], ["O", "4c", 0.2218, 0.5063, 0.5195], ["O", "4c", 0.2243, 1.0013, 0.1029]], "relaxed_in": "r²SCAN", "starting_structure": "a calculated one from the Materials Project"}, "values": {"net_doping_per_cm3": [1e+18, 1e+19, 1e+20, 1e+21], "seebeck_coefficient_microvolt_per_K": {"300 K": [691, 493, 295, 107], "600 K": [769, 570, 373, 183], "900 K": [818, 620, 422, 229]}, "seebeck_coefficient_with_scattering_by_density_of_states_microvolt_per_K": {"300 K": [676, 478, 279, 87], "600 K": [748, 550, 352, 163], "900 K": [796, 598, 400, 208]}, "seebeck_coefficient_by_axis_microvolt_per_K": {"best conducting": {"300 K": [695, 497, 299, 114], "600 K": [776, 578, 380, 190], "900 K": [824, 625, 427, 234]}, "second": {"300 K": [669, 470, null, 66], "600 K": [721, 523, 324, 126], "900 K": [null, null, null, null]}, "third": {"300 K": [726, 528, 329, 129], "600 K": [794, 596, 398, 204], "900 K": [846, 648, 450, 256]}}, "conductivity_over_relaxation_time_1e18_per_ohm_m_s": {"300 K": [0.0036, 0.036, 0.35, 3.0], "600 K": [0.0027, 0.027, 0.27, 2.4], "900 K": [0.0023, 0.023, 0.23, 2.1]}, "conductivity_over_relaxation_time_by_axis_1e18_per_ohm_m_s": {"best conducting": {"300 K": [0.0081, 0.081, 0.8, 7.0], "600 K": [0.0064, 0.064, 0.64, 5.9], "900 K": [0.0056, 0.056, 0.56, 5.3]}, "second": {"300 K": [0.0022, 0.022, null, 1.5], "600 K": [0.0012, 0.012, 0.12, 0.93], "900 K": [null, null, null, null]}, "third": {"300 K": [0.00046, 0.0047, 0.047, 0.49], "600 K": [0.00045, 0.0045, 0.044, 0.43], "900 K": [0.00043, 0.0043, 0.043, 0.42]}}, "fermi_level_below_the_valence_band_top_eV": {"300 K": [-0.16, -0.1, -0.04, 0.05], "600 K": [-0.36, -0.24, -0.12, 0.01], "900 K": [-0.59, -0.41, -0.23, -0.03]}, "conductivity_mass_in_electron_masses": {"300 K": [7.9, 7.9, 8.0, 9.4], "600 K": [10, 10, 11, 12], "900 K": [12, 12, 12, 13]}, "seebeck_mass_in_electron_masses": {"300 K": [4.6, 4.6, 4.5, 3.9], "600 K": [4.2, 4.2, 4.2, 4.1], "900 K": [4.1, 4.1, 4.1, 4.1]}, "highest_power_factor_over_relaxation_time_1e10_W_per_m_K2_s": {"300 K": 4.2, "600 K": 8.1, "900 K": 11}, "doping_at_that_power_factor_per_cm3": {"300 K": 4e+20, "600 K": 1e+21, "900 K": 1e+21}, "seebeck_coefficient_at_that_power_factor_microvolt_per_K": {"300 K": 175, "600 K": 183, "900 K": 229}, "gap_of_these_bands_eV": 2.49}, "ground_state": {"method": "r²SCAN", "program": "dft", "energy_above_hull_meV_per_atom": 0, "magnetic_order": "none"}, "notes_on_the_results": {"notes": ["The holes are so heavy that they may hop rather than move in bands, which the calculation assumes.", "The bands have a gap of 2.49 eV, against a gap of 2.50 eV without spin–orbit coupling.", "The sums count the calculated bands' states within 1.2 eV of the band edges, with BoltzTraP2's limit on the Fermi function's argument (fd._FD_XMAX) set to 60. For the second set, our script finds the mean squared velocity at each energy in bins of 0.005 meV, on up to eight randomly shifted k-meshes.", "BoltzTraP2 interpolated the bands from 473 k-points that symmetry leaves distinct, and misses further points near the edges by about 1 meV. The crystal's lattice planes lie up to 14.9 Å apart, so each k-point near a band edge was put on a line of 16 across the zone, at right angles to those planes. As a check, the sums were repeated with lines of half as many, and with a Fourier series that is smoother from one line to the next, each time with other random shifts. That changes the given tables of Seebeck coefficients and conductivities by 5% or less, with a coefficient's size taken as at least 86 μV/K and at most 500. Any that it changes by over 5%, or doesn't give, is null, as is an axis's coefficient wherever its conductivity is. So is any mass or power factor that rests on one, or itself changes by over 10%, or whose best doping isn't settled.", "The highest power factor is sought among the dopings of 10¹⁷ to 10²¹ per cm³ that give the coefficient the carriers' own sign, and leave the Fermi level within 0.5 eV of the gap. At 600 and 900 K it is still rising at one of those limits."]}, "run_times": {"this_property": ["r²SCAN+SOC single point with band energies, 3 runs (46 atoms, 24 k-points): from 79 s (bands at 5 k-points) to 4.5 min (bands at 85 k-points) on 16 vCPUs (AMD EPYC), summing to 7.8 min.", "r²SCAN+SOC single point with band energies, 4 runs (46 atoms, 24 k-points): from 12 min (bands at 100 k-points) to 19 min (bands at 101 k-points) on 16 vCPUs (Intel Xeon), summing to 60 min.", "BoltzTraP2, band interpolation and Boltzmann transport, 3 runs (46 atoms, 66 bands): from 33 s (244 irreducible k-points) to 52 s (473 irreducible k-points) on 4 vCPUs (AMD EPYC), summing to 2.1 min.", "Together these used 18 vCPU-hours."]}}